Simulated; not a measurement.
{"formula": "Mg3Ti2TaN6", "space_group": "C2/m", "property": "orbital make-up of the electronic states", "method": {"name": "r²SCAN, with Löwdin's projections of the states", "program": "our DFT code", "known_error": "In our tests on 61 crystals, our DFT code and VASP agreed within 0.05 eV on a centre and 1 point on a share nine times in ten, but another choice of orbitals often changes a share by 10 to 60% of itself, and typically moves a centre by 0.1 eV, or by 0.3 for an early metal's d and 0.7 for a metal's p."}, "notes": ["Our DFT code projects the states on free atoms' orbitals, made orthogonal by Löwdin's method, and our own script averages over energy, so counts and shares are approximate.", "A shell's centre is the mean energy of the middle 80% of its filled states, over all its element's atoms, and its marks are the means around their 10% and 90% points. Its count includes its share of the bonds, so a formally empty shell has one too.", "What a shell has below the lowest energy that is counted, as in the 2s bands of N, O and F, is left out, so its count can be short.", "Energies are from the Fermi level, and states are counted down to −12 eV. A shell may have gaps between its marks, so its centre is a mean and needn't be a level. Weight in a distant band can pull a mark far out, and the centre too.", "Densities of states are of both spins, and are converged to about 5%, except beside narrow peaks and in dips. Those at the Fermi level are averaged over about 0.1 eV, so beside a steep edge they take in its tail.", "The rest of the states lies in shells that aren't named, such as most elements' outer s, or in no orbital, as between the atoms. Most metals' empty p shells aren't projected on, so their neighbours' counts and shares take in part of that weight.", "These states are calculated without spin–orbit coupling, which would split Ta 5d."], "values": {"filled_shells": {"Ti 3d": {"electrons_per_atom": 2.3, "centre_eV": -4.54, "lower_mark_eV": -6.7, "upper_mark_eV": -1.3}, "Ta 5d": {"electrons_per_atom": 2.8, "centre_eV": -5.59, "lower_mark_eV": -7.3, "upper_mark_eV": -2.2}, "N 2p": {"electrons_per_atom": 4.5, "centre_eV": -4.58, "lower_mark_eV": -6.8, "upper_mark_eV": -2.7}}, "states_at_the_fermi_level_per_eV_per_atom": 0.21, "mean_states_per_eV_per_atom_in_ranges_from_the_fermi_level": {"−1.5 to 0 eV": 0.056, "−0.3 to 0 eV": 0.16, "0 to 0.3 eV": 0.29, "0 to 1.5 eV": 0.4}, "shares_at_the_fermi_level_percent": {"Ti 3d": 56, "N 2p": 20, "Ta 5d": 18, "the rest": 6}, "states_at_the_fermi_level_per_eV_per_atom_of_its_element": {"Ti 3d": 0.7, "Ta 5d": 0.46, "N 2p": 0.083}}, "structure": {"cell": {"a": 13.326, "b": 3.031, "c": 6.13, "beta": 104.22}, "sites": [["Mg", "2a", 0, 0, 0], ["Mg", "4i", 0.3307, 0, 0.6678], ["Ti", "4i", 0.3297, 0, 0.1609], ["Ta", "2c", 0, 0, 0.5], ["N", "4i", 0.1627, 0, 0.5917], ["N", "4i", 0.1711, 0, 0.0734], ["N", "4i", 0.4977, 0, 0.2578]], "relaxed_in": "r²SCAN", "starting_structure": "a calculated one from the Alexandria database"}, "ground_state": {"method": "r²SCAN", "program": "our DFT code", "energy_above_hull_meV_per_atom": 19, "magnetic_order": "none"}, "notes_on_the_results": {"notes": ["Within 1.5 eV of the Fermi level the density of states, per eV and atom and averaged over about 0.1 eV, is highest (0.56) at +0.60 eV. Unaveraged, it is under 0.002, as in a gap or a very light band, from about −1.63 to −0.93 eV.", "The remaining notes are on the crystal's structure and ground state.", "The ground state's Fermi level lies about 1.0 eV above a gap of about 0.7 eV, with 1 electron between them for every 12 atoms."]}, "run_times": {"this_property": ["Our DFT code, r²SCAN single point with density of states (12 atoms, 864 k-points, 5,324-point k-mesh for the density of states): 52 s on 16 vCPUs (AMD EPYC)."]}}